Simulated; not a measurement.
{"formula": "Sr2RhSbO6", "space_group": "P2_1/c", "property": "point defect", "of": {"defect": "Rh on Sb's site"}, "method": {"name": "HSE06 supercell at one k-point, with the atoms held where r²SCAN left them after a search in PBEsol, and corrected for its size", "program": "VASP 6.6.1, with our DFT code for the band gap and the permittivities, and pydefect 0.10.1 for the correction"}, "notes": ["Charges from 0 to −4 were calculated, in a supercell of 80 atoms whose images lie 11.2 Å apart. There, at one mean-value k-point, away from Γ, VASP relaxed 16 defect structures with PBEsol, and then, with r²SCAN, the best at each charge that the defect held. A relaxation stops, often at its first step in the second functional, once it is predicted to gain under 4 meV more in the first or 8 meV in the second, and that gain is counted. One that runs out of steps may have up to 50 meV left. The size correction (after Kumagai and Oba) uses a static permittivity of 14.4 to 15.7 by axis.", "Each charge's spin was chosen at a k-point that splits degenerate levels, and in PBEsol unless another came close there, so a higher one may be the true one. Only the nearest neighbours are listed, so longer bonds may be left out."], "caution": "Some of these results are doubtful; see the notes after them.", "values": {"host_band_gap_eV": 2.03, "stable_charges": [0, -1, -2], "further_charges_may_be_stable": true, "transition_levels": [{"charges": "0/-1", "above_valence_band_eV": 0.5, "below_conduction_band_eV": 1.53}, {"charges": "-1/-2", "above_valence_band_eV": 1.37, "below_conduction_band_eV": 0.66}]}, "structure": {"cell": {"a": 5.649, "b": 5.61, "c": 9.743, "beta": 125.35}, "sites": [["Sr", "4e", 0.2438, 0.0292, 0.7491], ["Rh", "2a", 0, 0, 0], ["Sb", "2d", 0.5, 0, 0.5], ["O", "4e", 0.1867, 0.2125, 0.464], ["O", "4e", 0.253, 0.7211, 0.464], ["O", "4e", 0.3238, 0.0086, 0.255]], "relaxed_in": "r²SCAN", "starting_structure": "a calculated one from the Alexandria database"}, "ground_state": {"method": "r²SCAN", "program": "our DFT code", "energy_above_hull_meV_per_atom": 19, "magnetic_order": "none"}, "notes_on_the_results": {"notes": ["VASP then ran HSE06 on three of the defect's structures and on the perfect cell, with the atoms held. Those are the states that were stable in r²SCAN or might become so, with any other spin that lay lowest in PBEsol but that neither of the two could hold, and the hybrid hasn't tested any other charge. The valence-band top is the perfect cell's highest level, moved by r²SCAN's step from its k-point to the true top, and the gap of 2.0 eV is HSE06's by our DFT code. These values leave out spin–orbit coupling, which narrows the ground state's gap by 0.04 eV.", "As the Fermi level rises through the gap, the defect's charge goes from 0 to −1, then −2. (0/−1) lies 0.50 eV above the valence-band top and 1.53 eV below the conduction-band bottom. (−1/−2) lies 1.37 eV above the valence-band top and 0.66 eV below the conduction-band bottom. No positive state was found to be stable in the gap.", "Counting from the valence-band top, the study from r²SCAN's energies, in the same gap, has (0/−1) at 1.24 eV; (−1/−2) at 1.80 eV.", "At a charge of −2, it has 6 O at 2.05 Å, where Sb had 6 O at 1.99 Å. At a charge of −1, with one unpaired electron and 65% of the atoms' spin on one Rh, it has 6 O at 2.03 Å, where Sb had 6 O at 1.99 Å. At a charge of 0, with two unpaired electrons and 43% of the atoms' spin on one Rh, it has 6 O at 2.02 Å, where Sb had 6 O at 1.99 Å.", "Where Rh has a partly filled d or f shell, its levels are less sure, since its structures and spins come from semilocal functionals, and a hybrid too can misplace such a shell. No run was made at a positive charge, since the search stops where PBEsol shows no level of the defect's own for more holes, so such a state isn't ruled out.", "The remaining notes are on the crystal's structure and ground state.", "In our tests on compounds of Rh, Ir, Pd, Pt or Au with oxygen or a halogen, so narrow a gap in r²SCAN was typically 45 to 65% narrower than HSE06's, which may itself be too wide."], "on_the_method": {"known_error": "This sort of defect wasn't checked systematically, but donors' levels deeper than 0.1 eV were 0.3 eV from measured ones on average, and anion vacancies' 0.5 eV."}}, "run_times": {"this_property": ["Our DFT code, r²SCAN single point (20 atoms, 36 k-points): 11 s on 4 vCPUs (Intel Xeon).", "Our DFT code, HSE06 single point with band energies (20 atoms, 75 k-points, bands at 1 k-point): 3.1 min on 16 vCPUs (Intel Xeon).", "Our DFT code, r²SCAN single point with band energies (20 atoms, 80 k-points, bands at 4 k-points): 16 s on 4 vCPUs (Intel Xeon).", "Our DFT code, r²SCAN DFPT Γ-point phonons, permittivity and Born charges with their ground state (20 atoms, 96 k-points, further k-points of its own for the field's response): 2.6 min on 16 vCPUs (Intel Xeon).", "pydefect, finite-size charge corrections, 16 runs: 2 to 4 s each on 4 vCPUs, summing to 44 s.", "Its runs, timed or not, include those on the perfect crystal, and the semilocal search for the defect's structures."]}}